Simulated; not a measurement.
{"molecule": "AlH2(OiPr)", "what": "The cross section and rate for the ionisation of dihydrido(isopropoxo)aluminium by electrons, with its polarisability, in the gas", "formula": "C3H9AlO", "ligands": {"OiPr": "isopropoxo"}, "about": "Each species is calculated as one molecule in vacuum, in its lowest form found. Molecules are chosen to fill series, and some have never been made.", "series": ["The ions of MH2(OiPr), in the gas", "The ions of Al(OiPr)X2, in the gas", "The ions of AlH2X, in the gas", "The ions of AlHₙ(OiPr), in the gas", "The ions of AlH₃₋ₙ(OiPr)ₙ, in the gas"], "method": {"structure": "The lowest form found of the neutral, a singlet, from starts that the learned potential OrbMol-v2 proposed. It was relaxed in ωB97X-D3(BJ), in PySCF.", "cross_section": "The binary-encounter-Bethe (BEB) model of Kim and Rudd (Phys. Rev. A 50, 3954), a formula with no fitted constant, on the binding and kinetic energies of Hartree–Fock orbitals from PySCF 2.15.1. Those are in def2-TZVP. The level with the largest share (84%) of the orbital that ωB97X-D3(BJ)'s ion lacks is moved to ωB97M-V's vertical ionisation energy, as is any that lies above that, and the others keep Hartree–Fock's energies, which are often too deep. The rates depend strongly on those levels, so they're rougher than the peak. It's the total over all the ions that a collision gives, but leaves out excitation followed by autoionisation. Orbitals of like energies are listed together. Atoms beyond Ne have that basis uncontracted, and SBKJC core potentials, after Huo and Kim (Chem. Phys. Lett. 319, 576). Ionisation from those cores is left out.", "on_G₀W₀'s_levels": "The same sum, on ωB97X-D3(BJ)'s orbitals in that basis, with their binding energies from PySCF's G₀W₀ (density-fitted, by analytic continuation), and with no level moved. Each estimates a band of the photoelectron spectrum, without spin–orbit coupling, though beyond about 20 eV a real band often breaks up into satellites. Levels that DFT puts deeper than 40 eV only keep DFT's energies, and are marked so. A level's make-up is Löwdin's, in the free atoms' orbitals.", "dipole_and_polarisability": "ωB97M-V without its VV10 term, in PySCF, with all electrons in x2c-TZVPPall and diffuse functions. The polarisability is the electronic part alone, from the dipole in small static fields."}, "checks_against_measurements": ["On 13 measured peak cross sections of main-group molecules (etchants, CO2 and halides of Si, Ga, Ge and Sn), BEB on Hartree–Fock's levels is off by a mean of 1.54 Å² (20.6%), and it misses the limits that were set beforehand (20% in values, 50% in their differences, and 85% of those with the right sign). Its mean signed error is -9.8%, and its largest is 3.71 Å². Its differences between related molecules are 38% off, and 10 of the 11 that are clearly not zero have the right sign. On those 13, BEB on G₀W₀'s levels is off by 22.7%, and misses the limits too. On 7 more (alcohols, oxides of nitrogen and C2H2), which are too few to judge, the two are off by 12.5% and 20.6%, or 16.1% and 19.5% with a rough value for SiMe4.", "The rates, and the cross sections away from the peak, aren't checked.", "On 240 measured photoelectron bands up to 20 eV, of 50 small closed-shell molecules with no metal (matched in order), G₀W₀ is off by a mean of 0.24 eV (1.6%) and at most 1.0 eV, which passes the limit of 3% that was set beforehand. On 58 measured first bands of closed shells, many with heavy atoms, G₀W₀ is off by a mean of 0.15 eV (1.3%) and at most 0.5 eV, which passes the limit of 3% that was set beforehand. Radicals' aren't checked.", "On 16 measured polarisabilities (of hydrides, halides, three metallocenes and OsO4), ωB97M-V is off by a mean of 0.31 Å³ (3.6%), which passes the limit of 6% that was set beforehand, as do its trends. It had no case like this one, so this counts as unchecked."], "vertical_ionisation_energy_eV": {"ωB97M-V": 10.32, "PBE0-D3(BJ)": 10.01, "r²SCAN-D4": 9.77, "B2GP-PLYP-D3(BJ)": 10.44, "CCSD(T)": 10.49}, "Hartree–Fock_orbitals_[binding_eV,kinetic_eV,electrons]": [[11.5, 21.9, 2], [11.8, 50.1, 2, "moved to the ionisation energy"], [12.1, 36.9, 2], [13.6, 23.4, 2], [13.7, 33.7, 2], [14.4, 38.6, 2], [14.6, 27.2, 2], [14.9, 24.9, 2], [16.2, 35.3, 2], [16.6, 31.9, 2], [18.4, 34.3, 2], [21.5, 39.5, 2], [25.4, 35.1, 2], [28.1, 40.3, 2], [35.9, 68.1, 2], [305.8, 436.0, 6], [558.6, 794.4, 2]], "BEB_cross_section_Å²": {"12 eV": 0.209, "15 eV": 1.3, "20 eV": 4.23, "30 eV": 8.54, "50 eV": 12.1, "70 eV": 12.9, "100 eV": 12.6, "200 eV": 9.97, "500 eV": 5.84, "1000 eV": 3.54}, "its_peak": {"eV": 75, "Å²": 12.9}, "BEB_rate_coefficient_for_Maxwellian_electrons_m³_per_s": {"kT = 2 eV": {"value": 2e-16, "with_the_methods'_highest_and_lowest_ionisation_energies": [1.9e-16, 2.3e-16]}, "kT = 3 eV": {"value": 1.9e-15, "with_the_methods'_highest_and_lowest_ionisation_energies": [1.9e-15, 2.1e-15]}, "kT = 5 eV": {"value": 1.5e-14, "with_the_methods'_highest_and_lowest_ionisation_energies": [1.4e-14, 1.5e-14]}, "kT = 10 eV": {"value": 8.3e-14, "with_the_methods'_highest_and_lowest_ionisation_energies": [8.3e-14, 8.5e-14]}}, "on_G₀W₀'s_levels": {"G₀W₀_levels_[binding_eV,kinetic_eV,electrons,make-up]": [[10.7, 53.0, 2, "60% O 2p, 26% C 2p"], [10.8, 41.5, 2, "45% O 2p, 37% H 1s"], [11.5, 23.0, 2, "54% H 1s, 21% Al 3p"], [12.9, 33.9, 2, "56% C 2p, 32% H 1s"], [13.0, 28.0, 2, "44% H 1s, 25% C 2p"], [13.4, 38.3, 2, "41% C 2p, 30% O 2p"], [13.9, 27.7, 2, "59% C 2p, 37% H 1s"], [14.2, 20.6, 2, "44% H 1s, 26% C 2p"], [14.9, 33.9, 2, "59% C 2p"], [15.5, 31.4, 2, "60% C 2p, 21% H 1s"], [17.0, 33.3, 2, "41% C 2p, 31% O 2p"], [19.5, 40.9, 2, "27% H 1s, 27% C 2s"], [22.6, 36.0, 2, "48% C 2s, 32% H 1s"], [24.6, 42.0, 2, "51% C 2s, 22% H 1s"], [30.4, 67.8, 2, "62% O 2s"], [279.8, 435.5, 6, "99% C 1s", "DFT's"], [522.3, 793.8, 2, "100% O 1s", "DFT's"]], "BEB_cross_section_Å²": {"12 eV": 0.281, "15 eV": 1.68, "20 eV": 5.0, "30 eV": 9.69, "50 eV": 13.4, "70 eV": 14.1, "100 eV": 13.7, "200 eV": 10.8, "500 eV": 6.29, "1000 eV": 3.8}, "its_peak": {"eV": 72, "Å²": 14.1}, "BEB_rate_coefficient_for_Maxwellian_electrons_m³_per_s": {"kT = 2 eV": 2.4e-16, "kT = 3 eV": 2.3e-15, "kT = 5 eV": 1.7e-14, "kT = 10 eV": 9.5e-14}, "agreement": "Its first level, at 10.67 eV, is 3% above ωB97M-V's vertical ionisation energy. Its peak is 10% above that on Hartree–Fock's levels, and its rate at kT = 3 eV is 21% above theirs."}, "in_ωB97M-V": {"dipole_moment_D": 0.99, "mean_polarisability_Å³": 10.6}, "atoms_in_ωB97X-D3(BJ)_Å": "Al 0.000 0.000 0.000; H 0.053 -0.627 1.455; H -1.322 0.196 -0.837; C 3.324 1.875 -0.145; C 2.783 0.452 -0.239; C 3.622 -0.423 -1.164; O 1.447 0.493 -0.721; H 2.705 2.482 0.534; H 4.359 1.879 0.233; H 3.311 2.349 -1.140; H 2.795 0.004 0.775; H 4.664 -0.481 -0.813; H 3.213 -1.445 -1.208; H 3.617 -0.006 -2.184", "run_times": ["ωB97X-D3(BJ) relaxations of a neutral species, with its vibrations, and its single points in four functionals and with spin–orbit coupling, and its ions at that structure, its Hartree–Fock orbitals and its dipole in small fields, in PySCF (14 atoms): 537 s on 4 vCPUs (AMD EPYC).", "ωB97X-D3(BJ) single points of a neutral and its cation, with the neutral's Hartree–Fock orbitals and G0W0 levels, in PySCF (14 atoms): 146 s on 4 vCPUs (Intel Xeon)."]}